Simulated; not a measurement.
{"formula": "Mg2Ni3O8", "space_group": "C2/m", "property": "electric field gradients and quadrupole couplings", "method": {"name": "r²SCAN+U (U = 2.4 eV on Ni)", "program": "our DFT code", "known_error": "In our tests on 74 crystals, none a known magnet or with a U, 83 quadrupole couplings lay typically 10% from the measured ones, but small ones can be far off, and in four salts with nearly degenerate d orbitals Fe's Mössbauer splittings were mostly 1.6 to 3 times too large."}, "notes": ["The gradients are for atoms at rest. Vzz is the tensor's principal value of largest size. A coupling is the size of eQVzz/h, for the isotope's tabulated quadrupole moment Q (Stone, IAEA, INDC(NDS)-0833, 2021). A site's number counts its element's sites in the structure's order.", "The remaining notes are on the crystal's structure and ground state.", "In a compound of low-spin Fe, Co or Ni without moments, the gap in r²SCAN+U can be too wide as well as too narrow."], "caution": "Some of these results are doubtful; see the notes after them.", "structure": {"cell": {"a": 9.949, "b": 5.584, "c": 4.742, "beta": 108.07}, "sites": [["Mg", "4i", 0.2804, 0, 0.8562], ["Ni", "2a", 0, 0, 0], ["Ni", "4h", 0, 0.2544, 0.5], ["O", "4i", 0.103, 0, 0.402], ["O", "4i", 0.3918, 0, 0.564], ["O", "8j", 0.1122, 0.2263, 0.8911]], "relaxed_in": "r²SCAN+U (U = 2.4 eV on Ni)", "starting_structure": "a calculated one from the Alexandria database"}, "values": {"sites": {"Mg": {"Vzz_1e21_V_per_m2": 1.18, "asymmetry": 0.99, "isotope": "25Mg", "quadrupole_coupling_size_MHz": 5.7, "highest_NQR_line_MHz": 1.51}, "Ni1": {"Vzz_1e21_V_per_m2": 4.24, "asymmetry": 0.14, "isotope": "61Ni", "quadrupole_coupling_size_MHz": 16.6, "highest_NQR_line_MHz": 8.34}, "Ni2": {"Vzz_1e21_V_per_m2": -2.24, "asymmetry": 0.2, "isotope": "61Ni", "quadrupole_coupling_size_MHz": 8.78, "highest_NQR_line_MHz": 4.42}, "O1": {"Vzz_1e21_V_per_m2": -4.04, "asymmetry": 0.29, "isotope": "17O", "quadrupole_coupling_size_MHz": 2.5, "highest_NQR_line_MHz": 0.737}, "O2": {"Vzz_1e21_V_per_m2": -15.9, "asymmetry": 0.24, "isotope": "17O", "quadrupole_coupling_size_MHz": 9.85, "highest_NQR_line_MHz": 2.92}, "O3": {"Vzz_1e21_V_per_m2": -12.5, "asymmetry": 0.29, "isotope": "17O", "quadrupole_coupling_size_MHz": 7.76, "highest_NQR_line_MHz": 2.29}}}, "ground_state": {"method": "r²SCAN+U", "program": "our DFT code", "energy_above_hull_meV_per_atom": 74, "magnetic_order": "none"}, "notes_on_the_results": {"notes": ["The gradient at Ni1 and Ni2 is less sure than the known error says. In our repeats of gradients over 0.3 × 10²¹ V/m² that passed our other checks, our DFT code's and VASP's sizes differed by over a quarter at 17 of 48 sites of Ni and 12 of 44 of Ir, against 4% of all others.", "Where the asymmetry is near 1, Vzz's sign and axis say little.", "The remaining notes are on the crystal's structure and ground state.", "Learned potentials relaxed some other structures of this formula and put them higher, and DFT didn't calculate them, so one may still be lower."]}, "run_times": {"this_property": ["Our DFT code, r²SCAN+U single point with electric field gradients (13 atoms, 320 k-points): 32 s on 4 vCPUs (AMD EPYC)."]}}